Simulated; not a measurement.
{"formula": "TiCoSi", "space_group": "Pnma", "property": "surface energy and work function", "of": {"face": "(0 0 1)", "termination": "Co, with Si at 0.35 Å beneath it as cut"}, "method": {"name": "r²SCAN on a slab", "program": "dft", "known_error": "In our r²SCAN tests on four faces of Fe and Ni, work functions were 0.25 to 1.0 eV too low, and Fe's mean surface energy matched measurement; other magnets' are untested."}, "notes": ["The slab was started in the crystal's magnetic order, and no other was tried at the face.", "The surface stress is rough: in our test on one face of a metal, it went from 0.8 to 1.9 N/m with the mesh and the thickness.", "The moments are sizes, for each element's outermost atoms, however deep those lie. Each is within a sphere whose radius is about 0.4 of its atom's shortest bond, so a change in that bond at the face changes the value by that alone.", "The slab is bare and stoichiometric. A learned potential (PET-OMat) chose its cut and starting positions, from which r²SCAN relaxed it. A reconstruction may have been missed, and no other thickness was tried.", "The remaining notes are on the crystal's structure and ground state.", "r²SCAN can give a metal moments that are too large, or that the real one lacks, and can choose the wrong order."], "caution": "The crystal's structure or ground state is in some doubt; see the notes after the results.", "values": {"surface_energy_J_per_m2": 2.73, "work_function_eV": 4.49, "tensile_surface_stress_averaged_over_directions_N_per_m": 2.2, "outer_atoms_move_out_from_slab_middle_A": {"Co": -0.09}, "moment_within_spheres_of_topmost_atoms_μB": {"Co": 1.7}, "their_moment_within_spheres_in_the_crystal_μB": {"Co": 0.67}}, "structure": {"cell": {"a": 6.064, "b": 3.732, "c": 6.822}, "sites": [["Ti", "4c", 0.0109, 0.25, 0.1922], ["Co", "4c", 0.1498, 0.25, 0.5626], ["Si", "4c", 0.276, 0.25, 0.8856]], "relaxed_in": "r²SCAN", "starting_structure": "a calculated one from the Materials Project", "slab": {"atoms": 24, "thickness_A": 13.6, "surface_cell": {"a": 3.73, "b": 6.06, "gamma": 90.0}}}, "ground_state": {"method": "r²SCAN", "program": "dft", "energy_above_hull_meV_per_atom": 0, "magnetic_order": "ferromagnetic"}, "notes_on_the_results": {"notes": ["The cut breaks 17.7 Co–Si (2.27 Å), 17.7 Ti–Co (2.66 to 2.80 Å), 8.8 Co–Co (2.74 Å), 8.8 Ti–Si (2.64 Å) and 8.8 Ti–Ti (3.22 Å) bonds per nm², for the two new faces together.", "Another cut of this face gives 2.9 J/m².", "The remaining notes are on the crystal's structure and ground state.", "Learned potentials relaxed some other structures of this formula and put them higher, and DFT didn't calculate them, so one may still be lower."]}, "run_times": {"this_property": ["The learned potential PET-OMat, first guess at the structure, which DFT may not use (12 atoms): 10 s on 4 vCPUs (AMD EPYC).", "The learned potential PET-OMat, screening and relaxations of candidate slabs, 3 runs (at most 96 atoms): from 42 s (1 face) to 3.2 min (13 faces) on 16 vCPUs, summing to 4.8 min.", "r²SCAN relaxation in a fixed cell (36 atoms, 40 k-points, spin-polarised, cell with vacuum, 6 steps): 8 s on one H100 GPU.", "r²SCAN relaxation in a fixed cell, 4 runs (spin-polarised, cell with vacuum): from 69 s (24 atoms, 60 k-points, 6 steps) to 4.5 min (48 atoms, 30 k-points, 8 steps) on 16 vCPUs (AMD EPYC), summing to 9.1 min.", "r²SCAN single point, 2 runs (spin-polarised): 4 s (12 atoms, 1,350 k-points) and 7 s (36 atoms, 90 k-points, cell with vacuum) on one H100 GPU.", "r²SCAN single point, 6 runs (spin-polarised): from 33 s (12 atoms, 1,350 k-points) to 4.5 min (48 atoms, 60 k-points, cell with vacuum) on 16 vCPUs (AMD EPYC), summing to 11 min.", "r²SCAN single point (12 atoms, 1,320 k-points, spin-polarised): 2.7 min on 4 vCPUs (Intel Xeon Platinum 8488C).", "Together these used 6.7 vCPU-hours and 20 s of an H100.", "These runs were for 5 cuts of its faces together."]}}